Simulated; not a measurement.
{"formula": "TaW2MnB4", "space_group": "Pmm2", "property": "relaxed structure and formation energy", "method": {"name": "r²SCAN", "program": "our DFT code", "known_error": "On magnetic metals in our tests, it missed measured formation enthalpies by 0.08 eV per atom and volumes by 2% on average. Its competing phases and elements may have used any of our builds. Put on one zero, their energies agreed within 0.13 meV per atom in nine of ten, but about one magnetic run in fifty ended in another state."}, "notes": ["A learned potential took the relaxation's first steps, and DFT finished it. No distortion of lower symmetry was looked for, except any that an order of spins or orbitals brings, so the crystal may be unstable against one.", "The values with spin–orbit coupling rest on a further run, with no atom moved and the spins started along c. All the others leave it out. In our tests on six compounds, our DFT code and VASP differed by 0.01 eV per atom on average in the coupling's effect on the formation energy.", "The hull is built from a list of measured and predicted phases of these elements, in the same method. Most of those were relaxed by a learned potential and then loosely by DFT, which in a few left the potential's cell as it was.", "In our tests the cohesive energies of 22 transition metals missed by 0.4 eV per atom on average, and a compound carries its elements' errors in proportion.", "The states at the Fermi level are averaged over about 0.1 eV.", "A label such as W1 counts that element's sites, in the structure's order.", "Our list of phases has no other structure of this formula, so none was compared.", "r²SCAN can give a metal moments that are too large, or that the real one lacks, and can choose the wrong order."], "caution": "Some of these results are doubtful; see the notes after them.", "structure": {"cell": {"a": 3.076, "b": 3.188, "c": 8.315}, "sites": [["Ta", "1a", 0, 0, 0], ["W", "1b", 0, 0.5, 0.4891], ["W", "1d", 0.5, 0.5, 0.7832], ["Mn", "1c", 0.5, 0, 0.2819], ["B", "1a", 0, 0, 0.6968], ["B", "1b", 0, 0.5, 0.2135], ["B", "1c", 0.5, 0, 0.5683], ["B", "1d", 0.5, 0.5, 0.0911]], "relaxed_in": "r²SCAN", "before_relaxation": {"source": "a calculated one, made by putting other elements into a structure from the Materials Project or the Crystallography Open Database and relaxing it with the learned potential PET-OMat", "space_group": "Pmm2", "cell": {"a": 3.081, "b": 3.202, "c": 8.32}, "sites": [["Ta", "1a", 0, 0, 0], ["W", "1b", 0, 0.5, 0.4871], ["W", "1d", 0.5, 0.5, 0.7812], ["Mn", "1c", 0.5, 0, 0.2814], ["B", "1a", 0, 0, 0.6938], ["B", "1b", 0, 0.5, 0.2129], ["B", "1c", 0.5, 0, 0.5645], ["B", "1d", 0.5, 0.5, 0.0962]]}}, "values": {"formation_energy_eV_per_atom": -0.522, "energy_above_hull_meV_per_atom": 27, "cohesive_energy_eV_per_atom": 7.01, "band_gap_eV": 0.0, "states_at_fermi_level_per_eV_per_atom": 0.29, "unenhanced_sommerfeld_coefficient_mJ_per_K2_per_mol_of_atoms": 0.68, "density_g_per_cm3": 13.17, "volume_Å3_per_atom": 10.19, "magnetic_order": "ferromagnetic", "kind_of_order_is_decided_in_this_method": false, "net_moment_μB_per_formula_unit": 2.73, "formation_energy_with_spin_orbit_eV_per_atom": -0.511, "band_gap_with_spin_orbit_eV": 0.0, "states_at_fermi_level_with_spin_orbit_per_eV_per_atom": 0.29, "dimensions_of_bonding": 3, "is_polar": true, "nearest_neighbours_Å": {"B–B": 1.84, "Mn–B": 2.25, "W–B": 2.29, "Ta–B": 2.34}, "neighbours": {"Ta": "7 B (4 at 2.34, 2 at 2.39 and 1 at 2.52 Å), 2 Mn at 2.80 Å, 4 W at 2.86 Å and 4 Ta (2 at 3.08 and 2 at 3.19 Å)", "W1": "7 B (1 at 2.29, 4 at 2.31 and 2 at 2.35 Å), 4 Mn at 2.81 Å and 6 W (2 at 2.89, 2 at 3.08 and 2 at 3.19 Å)", "W2": "7 B (4 at 2.33, 2 at 2.39 and 1 at 2.56 Å), 4 Ta at 2.86 Å and 6 W (2 at 2.89, 2 at 3.08 and 2 at 3.19 Å)", "Mn": "7 B (2 at 2.25, 4 at 2.29 and 1 at 2.38 Å), 2 Ta at 2.80 Å, 4 W at 2.81 Å and 2 Mn at 3.08 Å", "B1": "2 B at 1.87 Å (110° apart), 6 W (4 at 2.33 and 2 at 2.35 Å) and 1 Ta at 2.52 Å", "B2": "2 B at 1.84 Å (113° apart), 4 Mn at 2.29 Å, 1 W at 2.29 Å and 2 Ta at 2.39 Å", "B3": "2 B at 1.87 Å (110° apart), 6 W (4 at 2.31 and 2 at 2.39 Å) and 1 Mn at 2.38 Å", "B4": "2 B at 1.84 Å (113° apart), 2 Mn at 2.25 Å, 4 Ta at 2.34 Å and 1 W at 2.56 Å"}, "lowest_mixture_of_other_formulas": [{"formula": "W2MnB2", "space_group": "P4/mbm", "share_of_atoms": 0.625, "formation_energy_eV_per_atom": -0.431, "structure_is_from": "the Materials Project"}, {"formula": "Ta5B12", "space_group": "R-3m", "share_of_atoms": 0.266, "formation_energy_eV_per_atom": -0.711, "structure_is_from": "our own calculations"}, {"formula": "Ta3B4", "space_group": "Immm", "share_of_atoms": 0.109, "formation_energy_eV_per_atom": -0.827, "structure_is_from": "the Materials Project"}], "energy_above_that_mixture_meV_per_atom": 27}, "notes_on_the_results": {"notes": ["The formation energy is relative to bcc Ta, bcc W, antiferromagnetic δ-Mn (lower in r²SCAN than its usual form) and α-rhombohedral B.", "The magnetic order is undecided, since the lowest states are too close to rank with confidence."]}, "run_times": {"relaxation_and_ground_state": ["Our DFT code, r²SCAN single point, 9 runs (8 atoms): from 12 s (100 k-points, spin-polarised) to 23 s (480 k-points, spin-polarised, light settings) on 4 vCPUs (AMD EPYC), summing to 2.6 min.", "Our DFT code, r²SCAN single point, 16 runs (spin-polarised): from 10 s (16 atoms, 288 k-points, light settings) to 36 s (32 atoms, 160 k-points, light settings) on 16 vCPUs (AMD EPYC), summing to 4.3 min.", "Our DFT code, r²SCAN relaxation, 7 runs (spin-polarised): from 16 s (8 atoms, 432 k-points, 7 steps) to 46 s (32 atoms, 108 k-points, 5 steps) on 16 vCPUs (AMD EPYC), summing to 3.0 min.", "Our DFT code, r²SCAN single point with band energies (8 atoms, 1,056 k-points, bands at 440 k-points, spin-polarised): 22 s on 16 vCPUs (AMD EPYC).", "Our DFT code, r²SCAN single point with density of states (8 atoms, 324 k-points, 2,592-point k-mesh for the density of states, spin-polarised): 16 s on 16 vCPUs (AMD EPYC).", "Our DFT code, r²SCAN+SOC single point with density of states (8 atoms, 324 k-points, 2,592-point k-mesh for the density of states): 41 s on 16 vCPUs (AMD EPYC).", "Together these used 2.5 vCPU-hours."]}}